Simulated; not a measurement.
{"formula": "Sr2Au12Zn5", "space_group": "R-3m", "property": "relaxed structure and formation energy", "method": {"name": "r²SCAN", "program": "dft", "known_error": "On alloys and other crystals with few anions or none in our tests, it missed measured formation enthalpies by 0.05 eV per atom and volumes by 1.5% on average. Its competing phases and elements may have used any of our builds. Put on one zero, their energies agreed within 0.13 meV per atom in nine of ten, but about one magnetic run in fifty ended in another state."}, "notes": ["A learned potential took the relaxation's first steps, and DFT finished it. No distortion of lower symmetry was looked for, except any that an order of spins or orbitals brings, so the crystal may be unstable against one.", "The values with spin–orbit coupling rest on a further run, with no atom moved. All the others leave it out.", "The hull is built from a list of measured and predicted phases of these elements, in the same method. Most of those were relaxed by a learned potential and then loosely by DFT, which in a few left the potential's cell as it was.", "In our tests the cohesive energies of 22 transition metals missed by 0.4 eV per atom on average, and a compound carries its elements' errors in proportion.", "The states at the Fermi level are averaged over about 0.1 eV.", "A label such as Au1 counts that element's sites, in the structure's order.", "The formation energy is relative to fcc Sr (ferromagnetic in r²SCAN, unlike the real metal; the moments lower that metal by about 8 meV per Sr atom), fcc Au and hcp Zn.", "Our list of phases has no other structure of this formula, so none was compared."], "structure": {"cell": {"a": 9.444, "c": 13.942}, "sites": [["Sr", "6c", 0, 0, 0.352], ["Au", "18f", 0.3022, 0, 0], ["Au", "18h", 0.1543, 0.8457, 0.1811], ["Zn", "6c", 0, 0, 0.0958], ["Zn", "9d", 0.5, 0, 0.5]], "relaxed_in": "r²SCAN", "before_relaxation": {"source": "a calculated one from the Alexandria database", "space_group": "R-3m", "cell": {"a": 9.558, "c": 14.101}, "sites": [["Sr", "6c", 0, 0, 0.3519], ["Au", "18f", 0.3035, 0, 0], ["Au", "18h", 0.1563, 0.8437, 0.1804], ["Zn", "6c", 0, 0, 0.0993], ["Zn", "9d", 0.5, 0, 0.5]]}}, "values": {"formation_energy_eV_per_atom": -0.379, "energy_above_hull_meV_per_atom": 33, "cohesive_energy_eV_per_atom": 3.12, "band_gap_eV": 0.0, "states_at_fermi_level_per_eV_per_atom": 0.33, "unenhanced_sommerfeld_coefficient_mJ_per_K2_per_mol_of_atoms": 0.78, "density_g_per_cm3": 13.26, "volume_Å3_per_atom": 18.89, "magnetic_order": "none", "formation_energy_with_spin_orbit_eV_per_atom": -0.385, "band_gap_with_spin_orbit_eV": 0.0, "states_at_fermi_level_with_spin_orbit_per_eV_per_atom": 0.35, "dimensions_of_bonding": 3, "is_polar": false, "nearest_neighbours_Å": {"Au–Zn": 2.64, "Zn–Zn": 2.67, "Sr–Au": 3.31}, "neighbours": {"Sr": "15 Au (6 at 3.31, 6 at 3.47 and 3 at 3.70 Å), 4 Zn (1 at 3.57 and 3 at 3.76 Å) and 1 Sr at 4.13 Å", "Au1": "4 Zn (2 at 2.74 and 2 at 3.15 Å), 6 Au (2 at 2.83, 2 at 2.85 and 2 at 2.90 Å) and 2 Sr at 3.31 Å", "Au2": "3 Zn (2 at 2.64 and 1 at 2.79 Å), 6 Au (2 at 2.83, 2 at 2.90 and 2 at 2.96 Å) and 3 Sr (2 at 3.47 and 1 at 3.70 Å) [distorted icosahedron]", "Zn1": "4 Zn (1 at 2.67 and 3 at 2.90 Å), 9 Au (3 at 2.79 and 6 at 3.15 Å) and 1 Sr at 3.57 Å", "Zn2": "8 Au (4 at 2.64 and 4 at 2.74 Å), 2 Zn at 2.90 Å and 2 Sr at 3.76 Å [icosahedron]"}, "lowest_mixture_of_other_formulas": [{"formula": "SrAu8Zn4", "space_group": "I4/mmm", "share_of_atoms": 0.712, "formation_energy_eV_per_atom": -0.359, "structure_is_from": "Alexandria"}, {"formula": "Sr2Au6Zn3", "space_group": "R-3c", "share_of_atoms": 0.162, "formation_energy_eV_per_atom": -0.593, "structure_is_from": "the Materials Project"}, {"formula": "SrAu5", "space_group": "P6/mmm", "share_of_atoms": 0.126, "formation_energy_eV_per_atom": -0.482, "structure_is_from": "the Materials Project"}], "energy_above_that_mixture_meV_per_atom": 33}, "notes_on_the_results": {"notes": ["The relaxed crystal is itself among the listed phases, one from Alexandria.", "No lower state came from starting with parallel spins."]}, "run_times": {"relaxation_and_ground_state": ["The learned potential PET-MAD, first guess at the structure, which DFT may not use (19 atoms): 8 s on 4 vCPUs (AMD EPYC).", "r²SCAN single point, 2 runs (19 atoms): 27 s (32 k-points, spin-polarised) and 27 s (108 k-points, light settings) on 4 vCPUs (Intel Xeon).", "r²SCAN single point, 3 runs (19 atoms): from 13 s (108 k-points, spin-polarised, light settings) to 27 s (7×7×7 k-mesh) on 16 vCPUs (Intel Xeon), summing to 59 s.", "r²SCAN relaxation (19 atoms, 112 k-points, 5 steps): 21 s on 16 vCPUs (Intel Xeon).", "r²SCAN single point with band energies (19 atoms, 175 k-points, bands at 101 k-points): 39 s on 16 vCPUs (Intel Xeon).", "r²SCAN single point with density of states (19 atoms, 54 k-points, 432-point k-mesh for the density of states): 20 s on 16 vCPUs (Intel Xeon).", "r²SCAN+SOC single point with density of states (19 atoms, 54 k-points, 432-point k-mesh for the density of states): 89 s on 16 vCPUs (Intel Xeon).", "Together these used 65 vCPU-minutes."]}}